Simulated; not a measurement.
{"formula": "Ba4GaSn", "space_group": "P-1", "property": "orbital make-up of the electronic states", "method": {"name": "r²SCAN, with Löwdin's projections of the states", "program": "our DFT code", "known_error": "In our tests on 61 crystals, our DFT code and VASP agreed within 0.05 eV on a centre and 1 point on a share nine times in ten, but another choice of orbitals often changes a share by 10 to 60% of itself, and typically moves a centre by 0.1 eV, or by 0.3 for an early metal's d and 0.7 for a metal's p."}, "notes": ["Our DFT code projects the states on free atoms' orbitals, made orthogonal by Löwdin's method, and our own script averages over energy, so counts and shares are approximate.", "A shell's centre is the mean energy of the middle 80% of its filled states, over all its element's atoms, and its marks are the means around their 10% and 90% points. Its count includes its share of the bonds, so a formally empty shell has one too.", "Energies are from the Fermi level, and states are counted down to −17 eV. A shell may have gaps between its marks, so its centre is a mean and needn't be a level. Weight in a distant band can pull a mark far out, and the centre too.", "Densities of states are of both spins, and are converged to about 5%, except beside narrow peaks and in dips. Those at the Fermi level are averaged over about 0.1 eV, so beside a steep edge they take in its tail.", "The rest of the states lies in shells that aren't named, such as most elements' outer s, or in no orbital, as between the atoms. Most metals' empty p shells aren't projected on, so their neighbours' counts and shares take in part of that weight.", "The empty d shell of Ba is projected on for the shares, and not for the counts.", "The d shell of Ba is wide enough to take in part of the neighbours' states, so its weight at the Fermi level can be too high.", "These states are calculated without spin–orbit coupling, which would split Ba 5p and Sn 5p."], "caution": "The crystal's structure or ground state is in some doubt; see the notes after the results.", "structure": {"cell": {"a": 7.418, "b": 9.974, "c": 31.131, "alpha": 87.49, "beta": 88.73, "gamma": 70.74}, "sites": [["Ba", "2i", 0.1029, 0.0964, 0.3627], ["Ba", "2i", 0.1059, 0.095, 0.862], ["Ba", "2i", 0.1474, 0.4603, 0.6807], ["Ba", "2i", 0.1478, 0.456, 0.1797], ["Ba", "2i", 0.1652, 0.4441, 0.5534], ["Ba", "2i", 0.1717, 0.4453, 0.0517], ["Ba", "2i", 0.2323, 0.8081, 0.9768], ["Ba", "2i", 0.2355, 0.8054, 0.4777], ["Ba", "2i", 0.2647, 0.6916, 0.2719], ["Ba", "2i", 0.2667, 0.6943, 0.7732], ["Ba", "2i", 0.3309, 0.0536, 0.1976], ["Ba", "2i", 0.3318, 0.0571, 0.6971], ["Ba", "2i", 0.3517, 0.0421, 0.0696], ["Ba", "2i", 0.3528, 0.0415, 0.5696], ["Ba", "2i", 0.3937, 0.4054, 0.8878], ["Ba", "2i", 0.3974, 0.4023, 0.3871], ["Ga", "2i", 0.0735, 0.7525, 0.8754], ["Ga", "2i", 0.0762, 0.7513, 0.3748], ["Ga", "2i", 0.4236, 0.7474, 0.375], ["Ga", "2i", 0.4261, 0.7479, 0.8747], ["Sn", "2i", 0.201, 0.206, 0.9675], ["Sn", "2i", 0.2025, 0.2067, 0.4679], ["Sn", "2i", 0.297, 0.2944, 0.782], ["Sn", "2i", 0.298, 0.2921, 0.2824]], "relaxed_in": "r²SCAN", "starting_structure": "a calculated one from the Alexandria database"}, "values": {"filled_shells": {"Ba 5p": {"electrons_per_atom": 6.0, "centre_eV": -14.44, "lower_mark_eV": -14.8, "upper_mark_eV": -14.2}, "Ga 4s": {"electrons_per_atom": 1.5, "centre_eV": -5.53, "lower_mark_eV": -6.8, "upper_mark_eV": -3.6}, "Ga 4p": {"electrons_per_atom": 3.1, "centre_eV": -1.06, "lower_mark_eV": -5.1, "upper_mark_eV": -0.3}, "Sn 5s": {"electrons_per_atom": 1.7, "centre_eV": -6.51, "lower_mark_eV": -6.7, "upper_mark_eV": -6.0}, "Sn 5p": {"electrons_per_atom": 4.3, "centre_eV": -1.14, "lower_mark_eV": -1.9, "upper_mark_eV": -0.6}}, "states_at_the_fermi_level_per_eV_per_atom": 0.34, "mean_states_per_eV_per_atom_in_ranges_from_the_fermi_level": {"−1.5 to 0 eV": 0.92, "−0.3 to 0 eV": 0.51, "0 to 0.3 eV": 0.58, "0 to 1.5 eV": 1.12}, "shares_at_the_fermi_level_percent": {"Ba 5d": 60, "Ga 4p": 17, "Sn 5p": 7, "the rest": 15}, "states_at_the_fermi_level_per_eV_per_atom_of_its_element": {"Ba 5d": 0.31, "Ga 4s": 0.008, "Ga 4p": 0.36, "Sn 5s": 0.01, "Sn 5p": 0.14}}, "ground_state": {"method": "r²SCAN", "program": "our DFT code", "energy_above_hull_meV_per_atom": 54, "magnetic_order": "ferromagnetic"}, "notes_on_the_results": {"notes": ["Within 1.5 eV of the Fermi level the density of states, per eV and atom and averaged over about 0.1 eV, is highest (1.44) at +1.05 eV. Within 1.5 eV of the Fermi level it is lowest (0.33) at −0.05 eV.", "The remaining notes are on the crystal's structure and ground state.", "The crystal's relaxation began in space group C2/c with 12 atoms in the primitive cell, and didn't keep that symmetry.", "DFT often gives a metal weak moments that the real one lacks, so this one's may not be real."]}, "run_times": {"this_property": ["Our DFT code, r²SCAN single point with density of states, 4 runs (48 atoms, 210-point k-mesh for the density of states, spin-polarised): from 50 min (60 k-points) to 1.8 h (144 k-points) on 32 vCPUs, summing to 5.1 h.", "Of these, the runs added for the analysis of the shells (methods run: r²SCAN) used 75 vCPU-hours.", "Of these, the runs added for the analysis of the Fermi level (methods run: r²SCAN) used 90 vCPU-hours.", "A calculation may also rest on runs that weren't added for it."]}}